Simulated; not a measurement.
{"series": "Ions by the loss of H from HfHFₙ, in the gas", "what_changes": "the number of F ligands, n", "about": "These values are gathered from the members' own records, and the series may have further members that aren't given here. A pair of members is compared in the methods that have both. The methods disagree on it if two put it in opposite orders, each by more than any stated margin, and it's otherwise too close to tell if one is within that margin. Signs are counted likewise. A percentage is null where the mean size is within the margin. Agreement between methods doesn't show that they're right.", "quantities": [{"quantity": "the threshold at 0 K of dissociative attachment, with the electron on what is lost, in eV", "methods_and_checks": ["A threshold is the least energy that an electron has to bring for the parts at rest, with no barrier or resonance calculated, and a negative one means that the step gives out energy. Single points in PySCF, in a triple-zeta basis with diffuse functions (quadruple zeta for CCSD(T)), on ωB97X-D3(BJ) structures, with a shared spin–orbit shift and, unless the value is vertical, zero-point energy. A member may never have been made. Each ion has the lowest form that any start reached. Other isomers weren't searched for, and may lie lower. Thresholds of attachment aren't checked against measurements."], "members": [{"member": "e⁻ + HfH → Hf + H⁻", "note": "One determinant may give only part of the spin–orbit lowering of the free Hf, so thresholds that produce it may be too high.", "ωB97M-V": 1.99, "PBE0-D3(BJ)": 2.07, "r²SCAN-D4": 2.13, "B2GP-PLYP-D3(BJ)": 2.14, "CCSD(T)": 2.08}, {"member": "e⁻ + HfHF → HfF + H⁻", "note": "In ωB97M-V, HfHF is a mixture of spins (⟨S²⟩ is 0.15, against 0.00 for a pure singlet), and no energy is corrected for that.", "ωB97M-V": 1.88, "PBE0-D3(BJ)": 2.07, "r²SCAN-D4": 2.14, "B2GP-PLYP-D3(BJ)": 2.04, "CCSD(T)": 1.91}, {"member": "e⁻ + HfHF2 → HfF2 + H⁻", "ωB97M-V": 2.13, "PBE0-D3(BJ)": 2.46, "r²SCAN-D4": 2.45, "B2GP-PLYP-D3(BJ)": 2.38, "CCSD(T)": 2.08}, {"member": "e⁻ + HfHF3 → HfF3 + H⁻", "ωB97M-V": 2.69, "PBE0-D3(BJ)": 2.68, "r²SCAN-D4": 2.61, "B2GP-PLYP-D3(BJ)": 2.81, "CCSD(T)": 2.68}], "agreement": {"margin": 0.05, "all methods": {"on_each_member's_sign": {"agree": 4, "disagree": 0}, "on_each_pair's_order": {"agree": 4, "disagree": 0, "too_close_to_tell": 2}}, "PBE0-D3(BJ) against ωB97M-V": {"on_each_member's_sign": {"agree": 4, "disagree": 0}, "on_each_pair's_order": {"agree": 5, "disagree": 0, "too_close_to_tell": 1}, "mean_difference": 0.148, "mean_absolute_difference_as_percent_of_the_mean_size": 7.0, "mean_absolute_difference_in_changes_between_members_as_percent_of_their_mean_size": 44.0}, "r²SCAN-D4 against ωB97M-V": {"on_each_member's_sign": {"agree": 4, "disagree": 0}, "on_each_pair's_order": {"agree": 5, "disagree": 0, "too_close_to_tell": 1}, "mean_difference": 0.16, "mean_absolute_difference_as_percent_of_the_mean_size": 9.2, "mean_absolute_difference_in_changes_between_members_as_percent_of_their_mean_size": 51.4}, "B2GP-PLYP-D3(BJ) against ωB97M-V": {"on_each_member's_sign": {"agree": 4, "disagree": 0}, "on_each_pair's_order": {"agree": 6, "disagree": 0}, "mean_difference": 0.17, "mean_absolute_difference_as_percent_of_the_mean_size": 7.8, "mean_absolute_difference_in_changes_between_members_as_percent_of_their_mean_size": 15.6}, "CCSD(T) against ωB97M-V": {"on_each_member's_sign": {"agree": 4, "disagree": 0}, "on_each_pair's_order": {"agree": 5, "disagree": 0, "too_close_to_tell": 1}, "mean_difference": 0.015, "mean_absolute_difference_as_percent_of_the_mean_size": 2.1, "mean_absolute_difference_in_changes_between_members_as_percent_of_their_mean_size": 17.9}}}, {"quantity": "the threshold at 0 K of dissociative ionisation, in eV", "methods_and_checks": ["A threshold is the least energy that an electron has to bring for the parts at rest, with no barrier or resonance calculated, and a negative one means that the step gives out energy. Single points in PySCF, in a triple-zeta basis with diffuse functions (quadruple zeta for CCSD(T)), on ωB97X-D3(BJ) structures, with a shared spin–orbit shift and, unless the value is vertical, zero-point energy. A member may never have been made. Each ion has the lowest form that any start reached. Other isomers weren't searched for, and may lie lower. The check that follows covers only the members that are marked as within it. On 16 measured thresholds of dissociative ionisation (of halomethanes, three hydrides and three carbonyls), ωB97M-V is off by a mean of 0.25 eV (2.1%), which passes the limit of 3% that was set beforehand, as do its trends."], "members": [{"member": "e⁻ + HfH → Hf⁺ + H + 2 e⁻", "note": "The spin–orbit shift, which is only rough for a transition metal's ions, is 0.11 eV for this value. In ωB97M-V, Hf⁺ is a mixture of spins (⟨S²⟩ is 0.91, against 0.75 for a pure doublet), and no energy is corrected for that. Its own record has more doubts.", "ωB97M-V": 9.21, "PBE0-D3(BJ)": 9.23, "r²SCAN-D4": 9.35, "B2GP-PLYP-D3(BJ)": 9.14, "CCSD(T)": 9.23}, {"member": "e⁻ + HfHF → HfF⁺ + H + 2 e⁻", "note": "In ωB97M-V, HfHF is a mixture of spins (⟨S²⟩ is 0.15, against 0.00 for a pure singlet), and no energy is corrected for that. In ωB97M-V, HfF⁺ is a mixture of spins (⟨S²⟩ is 0.38, against 0.00 for a pure singlet), and no energy is corrected for that.", "ωB97M-V": 9.79, "PBE0-D3(BJ)": 9.77, "r²SCAN-D4": 9.83, "B2GP-PLYP-D3(BJ)": 9.69, "CCSD(T)": 9.85}, {"member": "e⁻ + HfHF2 → HfF2⁺ + H + 2 e⁻", "ωB97M-V": 10.67, "PBE0-D3(BJ)": 10.56, "r²SCAN-D4": 10.62, "B2GP-PLYP-D3(BJ)": 10.57, "CCSD(T)": 10.66}, {"member": "e⁻ + HfHF3 → HfF3⁺ + H + 2 e⁻", "ωB97M-V": 11.44, "PBE0-D3(BJ)": 11.31, "r²SCAN-D4": 11.34, "B2GP-PLYP-D3(BJ)": 11.38, "CCSD(T)": 11.44}], "agreement": {"margin": 0.05, "all methods": {"on_each_member's_sign": {"agree": 4, "disagree": 0}, "on_each_pair's_order": {"agree": 6, "disagree": 0}}, "PBE0-D3(BJ) against ωB97M-V": {"on_each_member's_sign": {"agree": 4, "disagree": 0}, "on_each_pair's_order": {"agree": 6, "disagree": 0}, "mean_difference": -0.06, "mean_absolute_difference_as_percent_of_the_mean_size": 0.7, "mean_absolute_difference_in_changes_between_members_as_percent_of_their_mean_size": 7.1}, "r²SCAN-D4 against ωB97M-V": {"on_each_member's_sign": {"agree": 4, "disagree": 0}, "on_each_pair's_order": {"agree": 6, "disagree": 0}, "mean_difference": 0.0075, "mean_absolute_difference_as_percent_of_the_mean_size": 0.8, "mean_absolute_difference_in_changes_between_members_as_percent_of_their_mean_size": 10.7}, "B2GP-PLYP-D3(BJ) against ωB97M-V": {"on_each_member's_sign": {"agree": 4, "disagree": 0}, "on_each_pair's_order": {"agree": 6, "disagree": 0}, "mean_difference": -0.0825, "mean_absolute_difference_as_percent_of_the_mean_size": 0.8, "mean_absolute_difference_in_changes_between_members_as_percent_of_their_mean_size": 2.0}, "CCSD(T) against ωB97M-V": {"on_each_member's_sign": {"agree": 4, "disagree": 0}, "on_each_pair's_order": {"agree": 6, "disagree": 0}, "mean_difference": 0.0175, "mean_absolute_difference_as_percent_of_the_mean_size": 0.2, "mean_absolute_difference_in_changes_between_members_as_percent_of_their_mean_size": 3.0}}}, {"quantity": "the threshold at 0 K of dissociative attachment, with the electron on what remains, in eV", "methods_and_checks": ["A threshold is the least energy that an electron has to bring for the parts at rest, with no barrier or resonance calculated, and a negative one means that the step gives out energy. Single points in PySCF, in a triple-zeta basis with diffuse functions (quadruple zeta for CCSD(T)), on ωB97X-D3(BJ) structures, with a shared spin–orbit shift and, unless the value is vertical, zero-point energy. A member may never have been made. Each ion has the lowest form that any start reached. Other isomers weren't searched for, and may lie lower. Thresholds of attachment aren't checked against measurements."], "members": [{"member": "e⁻ + HfHF → HfF⁻ + H", "note": "In ωB97M-V, HfHF is a mixture of spins (⟨S²⟩ is 0.15, against 0.00 for a pure singlet), and no energy is corrected for that.", "ωB97M-V": 2.66, "PBE0-D3(BJ)": 2.44, "r²SCAN-D4": 2.52, "B2GP-PLYP-D3(BJ)": 2.5, "CCSD(T)": 2.52}, {"member": "e⁻ + HfHF2 → HfF2⁻ + H", "ωB97M-V": 2.1, "PBE0-D3(BJ)": 2.13, "r²SCAN-D4": 2.28, "B2GP-PLYP-D3(BJ)": 2.06, "CCSD(T)": 2.03}, {"member": "e⁻ + HfHF3 → HfF3⁻ + H", "ωB97M-V": 2.21, "PBE0-D3(BJ)": 2.14, "r²SCAN-D4": 2.27, "B2GP-PLYP-D3(BJ)": 2.09, "CCSD(T)": 2.08}], "agreement": {"margin": 0.05, "all methods": {"on_each_member's_sign": {"agree": 3, "disagree": 0}, "on_each_pair's_order": {"agree": 2, "disagree": 0, "too_close_to_tell": 1}}, "PBE0-D3(BJ) against ωB97M-V": {"on_each_member's_sign": {"agree": 3, "disagree": 0}, "on_each_pair's_order": {"agree": 2, "disagree": 0, "too_close_to_tell": 1}, "mean_difference": -0.0867, "mean_absolute_difference_as_percent_of_the_mean_size": 4.6, "mean_absolute_difference_in_changes_between_members_as_percent_of_their_mean_size": 44.6}, "r²SCAN-D4 against ωB97M-V": {"on_each_member's_sign": {"agree": 3, "disagree": 0}, "on_each_pair's_order": {"agree": 2, "disagree": 0, "too_close_to_tell": 1}, "mean_difference": 0.0333, "mean_absolute_difference_as_percent_of_the_mean_size": 5.5, "mean_absolute_difference_in_changes_between_members_as_percent_of_their_mean_size": 57.1}, "B2GP-PLYP-D3(BJ) against ωB97M-V": {"on_each_member's_sign": {"agree": 3, "disagree": 0}, "on_each_pair's_order": {"agree": 2, "disagree": 0, "too_close_to_tell": 1}, "mean_difference": -0.107, "mean_absolute_difference_as_percent_of_the_mean_size": 4.6, "mean_absolute_difference_in_changes_between_members_as_percent_of_their_mean_size": 21.4}, "CCSD(T) against ωB97M-V": {"on_each_member's_sign": {"agree": 3, "disagree": 0}, "on_each_pair's_order": {"agree": 2, "disagree": 0, "too_close_to_tell": 1}, "mean_difference": -0.113, "mean_absolute_difference_as_percent_of_the_mean_size": 4.9, "mean_absolute_difference_in_changes_between_members_as_percent_of_their_mean_size": 12.5}}}]}